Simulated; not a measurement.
{"formula": "Na2La(CO3)(PO4)", "space_group": "P2_1/m", "property": "spin–orbit splittings at the band edges", "method": {"name": "r²SCAN with spin–orbit coupling", "program": "dft", "known_error": "In our tests on 11 semiconductors with no atom heavier than tellurium, r²SCAN's split-off energies were typically 5% under the measured ones (in Carrier and Wei, arXiv:cond-mat/0403409), while its gaps are usually too narrow, and its spin splittings have had only one test against measurement (Sakano et al., arXiv:1205.3005)."}, "notes": ["The bands, and so the gap, were made self-consistent with spin–orbit coupling, with no atom moved.", "The crystal has an inversion, which with time reversal keeps every level twofold, so no band's spins are split.", "The remaining notes are on the crystal's structure and ground state.", "The gap in r²SCAN is typically 20 to 30% too narrow, by our tests."], "values": {"r²SCAN_gap_without_the_coupling_eV": 4.54, "r²SCAN_gap_with_the_coupling_eV": 4.54, "valence_top_at": "Γ", "conduction_bottom_at": "Γ", "valence_spin_splitting_meV": 0, "valence_spin_splitting_coefficient_α_eV_Å": 0, "conduction_spin_splitting_meV": 0, "conduction_spin_splitting_coefficient_α_eV_Å": 0}, "structure": {"cell": {"a": 5.199, "b": 7.08, "c": 9.427, "beta": 88.92}, "sites": [["Na", "4f", 0.2612, 0.0081, 0.1928], ["La", "2e", 0.2098, 0.25, 0.5909], ["C", "2e", 0.2277, 0.25, 0.8998], ["P", "2e", 0.7252, 0.25, 0.3983], ["O", "2e", 0.0088, 0.25, 0.8358], ["O", "2e", 0.246, 0.25, 0.0322], ["O", "2e", 0.4491, 0.25, 0.3448], ["O", "2e", 0.4318, 0.25, 0.8157], ["O", "2e", 0.7025, 0.25, 0.5641], ["O", "4f", 0.1167, 0.5751, 0.645]], "relaxed_in": "r²SCAN", "starting_structure": "a calculated one from the Materials Project"}, "ground_state": {"method": "r²SCAN", "program": "dft", "energy_above_hull_meV_per_atom": 57, "magnetic_order": "none"}, "notes_on_the_results": {"notes": ["Without the coupling, neither edge is a threefold level that lies clear of the other bands, so no split-off energy is given."]}, "run_times": {"this_property": ["r²SCAN+SOC single point with band energies (24 atoms, 36 k-points, with a search for the band edges over many further k-points): 35 s on 16 vCPUs (Intel Xeon)."]}}